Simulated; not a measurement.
{"material": "amorphous Ca₀.₇Nb₀.₃O₁.₄₅ on InGaP₂", "family": "amorphous insulators on silicon, germanium and other cubic channels", "design": {"channel": "InGaP2", "host": "Ca", "guest": "Nb", "share": 0.3, "nitrogen": 0}, "what": "one periodic stack of amorphous Ca₀.₇Nb₀.₃O₁.₄₅ and InGaP₂(001), with two interfaces", "formula": "Ca38Ga24In24Nb16O90P40", "method": "A stack is periodic, with two abrupt interfaces on InGaP₂(001), and has no native oxide, interlayer, hydrogen or fixed charge. Both of the channel's faces end in Ga and In. The insulator has just enough extra anions to take the electrons of the faces' cut bonds. The channel is an unstrained, ordered cell of eight atoms, and not a random alloy. The insulator was melted and quenched between the faces by the learned potential PET-MAD, with every mass set to 25 u, under restraints that keep the channel whole, its back bonds free of anions, the anions apart and the film unpolarised. Then r²SCAN relaxed it for up to about eight steps at one k-point, with the channel's inner planes held, and lined up the two sides by the potentials at their atoms. The insulator's edges are medians over 6 cells of the glass alone, which PET-MAD quenched and r²SCAN relaxed. They are from PBE0 with 1/ε∞ of exact exchange, in one snapshot of PET-MAD's zero-point and 300 K vibrations. The channel's edges are HSE06's at r²SCAN's lattice, with the valence edge raised as spin–orbit coupling raises r²SCAN's. The code is our DFT code, but for the channel's lattice and spin–orbit shift and the glass's ε∞, which are VASP's.", "check_against_measurements": {"summary": "This method failed its check, against internal photoemission from one group on 12 channels and photoemission from seven groups on silicon. Between channels, a change in the insulator's conduction edge over the channel's valence edge was 0.68 eV off (root mean square), where 0.5 was allowed and predicting no change gives 0.70. A change of insulator was 0.69 eV off for electrons, against 0.64, and 0.87 for holes, against 0.92. Without silica, both were about twice as far off as predicting no change. Against internal photoemission, the conduction edges of insulators other than silica lay 0.5 eV too low on silicon, on average, and 0.5 eV too high on germanium. Barriers for holes were 0.7 eV too high on average, and Al₂O₃'s and HfO₂'s on silicon 0.9 to 2.3 eV too high. Nine of the alloy channels weren't compared, SiGe among them. The channel's gap, which the barrier for electrons subtracts, is unchecked, as are the density, the permittivity and the bonds.", "properties": {}}, "caveats": ["The potential feels no long-range field, and it sets where the ions near the interface end up, and so the interface's dipole. Melting eight pairs again in r²SCAN moved their mean barriers by up to 0.7 eV, and the standard errors leave that out.", "A stack has a gap if r²SCAN gives it over 0.3 eV at its one k-point. The others are averaged in, and the mean is unsound if they are the majority.", "By our own rule, a cell is partly crystallised if its cations' strongest Bragg peak is over half a perfect crystal's. Glassy ones have 0.15 to 0.4 of it, and some lie between.", "The hybrid's gaps of these glasses can miss those of real films by about 2 eV either way. Silica's is 9.9 eV against a measured 8.9 (Afanas'ev and Stesmans, 2000)."], "this_stack": {"electron_barrier_ev": 1.688, "hole_barrier_ev": 2.476, "r2scan_gap_at_one_k_point_ev": 2.162}, "mean_of_all_stacks": {"electron_barrier_ev": 1.477, "hole_barrier_ev": 2.686, "percent_with_a_gap": 100.0}, "partly_crystallised": false, "strongest_bragg_peak_of_the_cations": 0.211, "mean_atom_of_the_channel_faces": {"bonds_to_insulator_anions": 2.25, "bonds_to_insulator_cations": 0.188, "bonds_along_the_face": 0.0, "share_with_under_four_bonds": 0.0}, "largest_force_left_ev_angstrom": 0.084, "quench_ps": 13.8, "structure_from_learned_potential": {"lattice_angstrom": [[11.355, 0.0, 0.0], [0.0, 11.355, 0.0], [0.0, 0.0, 35.226]], "sites_fractional": [["Ga", 0.9913, 0.9942, 0.3927], ["In", 0.2784, 0.2935, 0.4064], ["Ga", 0.0254, 0.5206, 0.4038], ["In", 0.2529, 0.7546, 0.4095], ["Ga", 0.4928, 0.9914, 0.3982], ["In", 0.7086, 0.2074, 0.413], ["Ga", 0.5241, 0.5201, 0.3982], ["In", 0.7386, 0.7668, 0.4113], ["P", 0.1196, 0.3794, 0.3638], ["P", 0.3828, 0.1367, 0.3644], ["P", 0.1239, 0.8707, 0.361], ["P", 0.3897, 0.6368, 0.3634], ["P", 0.6236, 0.3656, 0.3664], ["P", 0.8755, 0.137, 0.3646], ["P", 0.616, 0.8715, 0.3612], ["P", 0.8823, 0.6339, 0.3684], ["Ga", 0.0017, 0.2531, 0.3232], ["In", 0.2536, 0.0053, 0.3226], ["Ga", 0.9984, 0.7483, 0.3236], ["In", 0.2548, 0.5064, 0.3233], ["Ga", 0.5026, 0.2524, 0.3229], ["In", 0.7513, 0.0019, 0.3224], ["Ga", 0.5015, 0.7515, 0.3214], ["In", 0.7566, 0.5019, 0.3254], ["P", 0.1144, 0.125, 0.282], ["P", 0.3856, 0.375, 0.282], ["P", 0.1144, 0.625, 0.282], ["P", 0.3856, 0.875, 0.282], ["P", 0.6144, 0.125, 0.282], ["P", 0.8856, 0.375, 0.282], ["P", 0.6144, 0.625, 0.282], ["P", 0.8856, 0.875, 0.282], ["Ga", 0.0, 0.0, 0.2418], ["In", 0.25, 0.25, 0.2418], ["Ga", 0.0, 0.5, 0.2418], ["In", 0.25, 0.75, 0.2418], ["Ga", 0.5, 0.0, 0.2418], ["In", 0.75, 0.25, 0.2418], ["Ga", 0.5, 0.5, 0.2418], ["In", 0.75, 0.75, 0.2418], ["P", 0.1144, 0.375, 0.2015], ["P", 0.3856, 0.125, 0.2015], ["P", 0.1144, 0.875, 0.2015], ["P", 0.3856, 0.625, 0.2015], ["P", 0.6144, 0.375, 0.2015], ["P", 0.8856, 0.125, 0.2015], ["P", 0.6144, 0.875, 0.2015], ["P", 0.8856, 0.625, 0.2015], ["Ga", 0.0, 0.25, 0.1612], ["In", 0.25, 0.0, 0.1612], ["Ga", 0.0, 0.75, 0.1612], ["In", 0.25, 0.5, 0.1612], ["Ga", 0.5, 0.25, 0.1612], ["In", 0.75, 0.0, 0.1612], ["Ga", 0.5, 0.75, 0.1612], ["In", 0.75, 0.5, 0.1612], ["P", 0.1144, 0.125, 0.1209], ["P", 0.3856, 0.375, 0.1209], ["P", 0.1144, 0.625, 0.1209], ["P", 0.3856, 0.875, 0.1209], ["P", 0.6144, 0.125, 0.1209], ["P", 0.8856, 0.375, 0.1209], ["P", 0.6144, 0.625, 0.1209], ["P", 0.8856, 0.875, 0.1209], ["Ga", 0.0002, 0.9968, 0.0809], ["In", 0.2515, 0.2527, 0.0791], ["Ga", 0.9981, 0.5036, 0.0799], ["In", 0.25, 0.7502, 0.0791], ["Ga", 0.4949, 0.0043, 0.0832], ["In", 0.7467, 0.2536, 0.0783], ["Ga", 0.5049, 0.4924, 0.0793], ["In", 0.761, 0.7399, 0.0802], ["P", 0.1137, 0.3848, 0.0403], ["P", 0.3868, 0.12, 0.0398], ["P", 0.1142, 0.878, 0.0377], ["P", 0.3791, 0.6111, 0.0387], ["P", 0.626, 0.3882, 0.035], ["P", 0.8806, 0.111, 0.0406], ["P", 0.616, 0.8752, 0.0488], ["P", 0.8906, 0.6227, 0.0343], ["Ga", 0.9954, 0.246, 0.0065], ["In", 0.2228, 0.0258, 0.9982], ["Ga", 0.0181, 0.7441, 0.995], ["In", 0.2252, 0.5184, 0.9932], ["Ga", 0.5211, 0.2368, 0.003], ["In", 0.7283, 0.9946, 0.0021], ["Ga", 0.5066, 0.7475, 0.0122], ["In", 0.7815, 0.506, 0.9815], ["Ca", 0.7845, 0.5363, 0.8892], ["O", 0.4338, 0.2063, 0.6539], ["O", 0.8291, 0.6282, 0.7765], ["O", 0.4532, 0.8364, 0.9716], ["O", 0.7668, 0.9804, 0.5472], ["Nb", 0.5846, 0.7547, 0.9355], ["O", 0.8677, 0.1596, 0.6884], ["O", 0.3866, 0.3584, 0.7353], ["O", 0.08, 0.0775, 0.7325], ["O", 0.9448, 0.7242, 0.4873], ["Nb", 0.5981, 0.7315, 0.6888], ["Ca", 0.4754, 0.3904, 0.6791], ["Ca", 0.0893, 0.0454, 0.5553], ["O", 0.2457, 0.4239, 0.9431], ["O", 0.71, 0.031, 0.6253], ["O", 0.1646, 0.8332, 0.464], ["O", 0.7525, 0.7181, 0.6709], ["O", 0.6375, 0.1391, 0.9801], ["Ca", 0.1478, 0.675, 0.6931], ["O", 0.1654, 0.6355, 0.5443], ["Ca", 0.4721, 0.4551, 0.9412], ["O", 0.5367, 0.5818, 0.6893], ["O", 0.0865, 0.5464, 0.8881], ["O", 0.7115, 0.123, 0.7597], ["O", 0.6764, 0.4431, 0.9365], ["O", 0.1014, 0.8442, 0.5635], ["O", 0.4991, 0.8292, 0.6617], ["Ca", 0.8283, 0.8945, 0.9093], ["O", 0.2533, 0.4414, 0.4972], ["O", 0.6155, 0.6085, 0.4314], ["Ca", 0.8835, 0.5825, 0.6454], ["Nb", 0.4209, 0.0304, 0.5483], ["O", 0.1811, 0.26, 0.6411], ["O", 0.2303, 0.3989, 0.8077], ["Nb", 0.6684, 0.9681, 0.7452], ["O", 0.9678, 0.8082, 0.9495], ["Nb", 0.3122, 0.4647, 0.7683], ["O", 0.4459, 0.26, 0.9574], ["O", 0.9481, 0.0534, 0.6052], ["O", 0.3955, 0.7978, 0.8317], ["O", 0.5527, 0.9703, 0.8005], ["Ca", 0.8919, 0.8226, 0.5463], ["O", 0.5906, 0.7755, 0.7411], ["O", 0.2161, 0.0296, 0.6404], ["O", 0.8791, 0.3474, 0.7388], ["Ca", 0.862, 0.8917, 0.6495], ["Ca", 0.5198, 0.2065, 0.7484], ["Nb", 0.09, 0.6838, 0.5896], ["Ca", 0.2372, 0.2567, 0.5182], ["O", 0.013, 0.5365, 0.5963], ["O", 0.4047, 0.4316, 0.4274], ["O", 0.1178, 0.1719, 0.9812], ["Ca", 0.2569, 0.2189, 0.9388], ["O", 0.3888, 0.8958, 0.4273], ["Ca", 0.9799, 0.2388, 0.4689], ["O", 0.8817, 0.3459, 0.8889], ["O", 0.7753, 0.2416, 0.5711], ["Ca", 0.7052, 0.1055, 0.8266], ["O", 0.5943, 0.0718, 0.4298], ["O", 0.1374, 0.6615, 0.9681], ["Ca", 0.824, 0.776, 0.8195], ["O", 0.0457, 0.8123, 0.7719], ["Ca", 0.4039, 0.8789, 0.7581], ["O", 0.9725, 0.6085, 0.7007], ["Ca", 0.8048, 0.5556, 0.4719], ["Nb", 0.0322, 0.6896, 0.9098], ["O", 0.3675, 0.6586, 0.4805], ["Ca", 0.468, 0.611, 0.8518], ["Nb", 0.3915, 0.4959, 0.4786], ["O", 0.5039, 0.8855, 0.8962], ["O", 0.1447, 0.6127, 0.4249], ["O", 0.1986, 0.5523, 0.743], ["O", 0.8234, 0.3954, 0.6535], ["Ca", 0.8798, 0.7639, 0.7298], ["O", 0.5416, 0.2578, 0.8093], ["Ca", 0.9781, 0.5148, 0.7541], ["Ca", 0.3098, 0.8605, 0.6432], ["O", 0.4272, 0.4091, 0.8762], ["O", 0.7948, 0.9031, 0.7728], ["O", 0.8951, 0.3331, 0.9754], ["Ca", 0.2579, 0.8, 0.5225], ["Nb", 0.7964, 0.0868, 0.5859], ["O", 0.9024, 0.8755, 0.42], ["Ca", 0.3126, 0.821, 0.9259], ["O", 0.7723, 0.2092, 0.468], ["O", 0.9304, 0.7511, 0.6055], ["Nb", 0.9998, 0.8685, 0.4655], ["O", 0.0518, 0.0374, 0.4393], ["Ca", 0.0535, 0.114, 0.6671], ["O", 0.9077, 0.1711, 0.8247], ["Ca", 0.5011, 0.0294, 0.9446], ["Nb", 0.2996, 0.1651, 0.6255], ["Ca", 0.6899, 0.0224, 0.487], ["O", 0.4242, 0.999, 0.6014], ["O", 0.1584, 0.7813, 0.889], ["O", 0.4585, 0.6551, 0.9162], ["O", 0.0135, 0.8779, 0.695], ["Nb", 0.7959, 0.3037, 0.6947], ["O", 0.9667, 0.9628, 0.5058], ["Nb", 0.5622, 0.3398, 0.853], ["Ca", 0.6377, 0.5927, 0.7775], ["O", 0.0465, 0.2357, 0.5291], ["Ca", 0.5495, 0.0299, 0.6597], ["O", 0.4322, 0.5558, 0.7898], ["O", 0.225, 0.2212, 0.4556], ["O", 0.5105, 0.0197, 0.7263], ["O", 0.7197, 0.9335, 0.6973], ["Ca", 0.9345, 0.3725, 0.5634], ["O", 0.6438, 0.4773, 0.8415], ["O", 0.113, 0.254, 0.8885], ["O", 0.9667, 0.4557, 0.4483], ["O", 0.2984, 0.0182, 0.9446], ["O", 0.7114, 0.9295, 0.8557], ["O", 0.2359, 0.947, 0.7802], ["O", 0.2693, 0.0297, 0.52], ["Ca", 0.5125, 0.7858, 0.469], ["O", 0.9233, 0.7373, 0.8736], ["O", 0.5392, 0.1228, 0.5283], ["O", 0.6796, 0.9071, 0.9514], ["Ca", 0.748, 0.2538, 0.9365], ["O", 0.1965, 0.7008, 0.6304], ["O", 0.885, 0.1021, 0.9054], ["O", 0.6312, 0.3004, 0.7031], ["O", 0.8137, 0.4478, 0.5205], ["Ca", 0.223, 0.417, 0.871], ["Ca", 0.6722, 0.3119, 0.5194], ["O", 0.6213, 0.7236, 0.827], ["O", 0.7002, 0.8288, 0.4656], ["O", 0.5126, 0.4367, 0.506], ["Ca", 0.9165, 0.1527, 0.7584], ["Ca", 0.1909, 0.8202, 0.8251], ["O", 0.451, 0.8833, 0.5257], ["Nb", 0.5551, 0.8667, 0.8427], ["O", 0.2539, 0.8432, 0.7108], ["O", 0.3141, 0.1829, 0.5723], ["Ca", 0.0981, 0.5715, 0.4862], ["Nb", 0.9562, 0.2097, 0.8741], ["O", 0.6442, 0.2257, 0.8796], ["O", 0.7012, 0.7152, 0.9029], ["Ca", 0.0274, 0.4155, 0.9341], ["Ca", 0.2472, 0.0263, 0.4546], ["O", 0.9105, 0.5723, 0.9381], ["Nb", 0.1258, 0.919, 0.7388], ["O", 0.6182, 0.6637, 0.9803]]}, "structure_after_r2scan": {"lattice_angstrom": [[11.355, 0.0, 0.0], [0.0, 11.355, 0.0], [0.0, 0.0, 35.226]], "sites_fractional": [["Ga", 0.9904, 0.9927, 0.3922], ["In", 0.2778, 0.2931, 0.4066], ["Ga", 0.0259, 0.5188, 0.4033], ["In", 0.2525, 0.7539, 0.4099], ["Ga", 0.4923, 0.9916, 0.3985], ["In", 0.7094, 0.2064, 0.4124], ["Ga", 0.524, 0.519, 0.3983], ["In", 0.7379, 0.7663, 0.4113], ["P", 0.1192, 0.3772, 0.3635], ["P", 0.3825, 0.1369, 0.3646], ["P", 0.1239, 0.8694, 0.3609], ["P", 0.3898, 0.6368, 0.3637], ["P", 0.6229, 0.3649, 0.3662], ["P", 0.8756, 0.1366, 0.3642], ["P", 0.6144, 0.8706, 0.3612], ["P", 0.8822, 0.6339, 0.3685], ["Ga", 0.0014, 0.2524, 0.3228], ["In", 0.2534, 0.0049, 0.3227], ["Ga", 0.9982, 0.7479, 0.3234], ["In", 0.2546, 0.5056, 0.3235], ["Ga", 0.5021, 0.2519, 0.3228], ["In", 0.7505, 0.001, 0.3226], ["Ga", 0.5008, 0.7507, 0.3212], ["In", 0.7563, 0.5016, 0.3255], ["P", 0.1144, 0.125, 0.282], ["P", 0.3856, 0.375, 0.282], ["P", 0.1144, 0.625, 0.282], ["P", 0.3856, 0.875, 0.282], ["P", 0.6144, 0.125, 0.282], ["P", 0.8856, 0.375, 0.282], ["P", 0.6144, 0.625, 0.282], ["P", 0.8856, 0.875, 0.282], ["Ga", 0.0, 0.0, 0.2418], ["In", 0.25, 0.25, 0.2418], ["Ga", 0.0, 0.5, 0.2418], ["In", 0.25, 0.75, 0.2418], ["Ga", 0.5, 0.0, 0.2418], ["In", 0.75, 0.25, 0.2418], ["Ga", 0.5, 0.5, 0.2418], ["In", 0.75, 0.75, 0.2418], ["P", 0.1144, 0.375, 0.2015], ["P", 0.3856, 0.125, 0.2015], ["P", 0.1144, 0.875, 0.2015], ["P", 0.3856, 0.625, 0.2015], ["P", 0.6144, 0.375, 0.2015], ["P", 0.8856, 0.125, 0.2015], ["P", 0.6144, 0.875, 0.2015], ["P", 0.8856, 0.625, 0.2015], ["Ga", 0.0, 0.25, 0.1612], ["In", 0.25, 0.0, 0.1612], ["Ga", 0.0, 0.75, 0.1612], ["In", 0.25, 0.5, 0.1612], ["Ga", 0.5, 0.25, 0.1612], ["In", 0.75, 0.0, 0.1612], ["Ga", 0.5, 0.75, 0.1612], ["In", 0.75, 0.5, 0.1612], ["P", 0.1144, 0.125, 0.1209], ["P", 0.3856, 0.375, 0.1209], ["P", 0.1144, 0.625, 0.1209], ["P", 0.3856, 0.875, 0.1209], ["P", 0.6144, 0.125, 0.1209], ["P", 0.8856, 0.375, 0.1209], ["P", 0.6144, 0.625, 0.1209], ["P", 0.8856, 0.875, 0.1209], ["Ga", 0.0001, 0.9965, 0.0807], ["In", 0.2509, 0.2529, 0.0791], ["Ga", 0.9977, 0.5041, 0.0796], ["In", 0.2493, 0.7501, 0.0791], ["Ga", 0.4948, 0.004, 0.083], ["In", 0.7464, 0.2534, 0.0782], ["Ga", 0.5045, 0.4928, 0.0792], ["In", 0.7606, 0.7401, 0.0802], ["P", 0.1126, 0.3844, 0.04], ["P", 0.386, 0.1199, 0.0397], ["P", 0.1129, 0.8769, 0.0374], ["P", 0.3772, 0.6102, 0.0385], ["P", 0.6257, 0.3883, 0.0348], ["P", 0.8794, 0.1102, 0.0403], ["P", 0.6146, 0.8745, 0.0486], ["P", 0.8895, 0.6227, 0.0338], ["Ga", 0.9937, 0.246, 0.0061], ["In", 0.2208, 0.0266, 0.9983], ["Ga", 0.0172, 0.7432, 0.9942], ["In", 0.2233, 0.5183, 0.9925], ["Ga", 0.5202, 0.2365, 0.0026], ["In", 0.7263, 0.9945, 0.0018], ["Ga", 0.505, 0.7467, 0.012], ["In", 0.7797, 0.5037, 0.9816], ["Ca", 0.7814, 0.5361, 0.8893], ["O", 0.4322, 0.2019, 0.6541], ["O", 0.8264, 0.6285, 0.7764], ["O", 0.4506, 0.8349, 0.9713], ["O", 0.7679, 0.9799, 0.547], ["Nb", 0.5812, 0.7541, 0.9352], ["O", 0.8673, 0.1595, 0.6877], ["O", 0.3846, 0.358, 0.7345], ["O", 0.0787, 0.0772, 0.7306], ["O", 0.9438, 0.7203, 0.486], ["Nb", 0.5954, 0.7276, 0.688], ["Ca", 0.4739, 0.3875, 0.6781], ["Ca", 0.0849, 0.0421, 0.5542], ["O", 0.2442, 0.4232, 0.9424], ["O", 0.7087, 0.0293, 0.6249], ["O", 0.1632, 0.8323, 0.4638], ["O", 0.7494, 0.7171, 0.6702], ["O", 0.6364, 0.1391, 0.9797], ["Ca", 0.1421, 0.6767, 0.6925], ["O", 0.1622, 0.6337, 0.5437], ["Ca", 0.4691, 0.4534, 0.9404], ["O", 0.535, 0.5781, 0.6887], ["O", 0.0858, 0.5455, 0.888], ["O", 0.7085, 0.1221, 0.759], ["O", 0.6739, 0.442, 0.9361], ["O", 0.097, 0.8418, 0.5624], ["O", 0.4977, 0.8261, 0.6608], ["Ca", 0.8252, 0.8942, 0.9093], ["O", 0.2557, 0.44, 0.4974], ["O", 0.6158, 0.6063, 0.4317], ["Ca", 0.8803, 0.581, 0.6451], ["Nb", 0.4201, 0.0284, 0.5477], ["O", 0.1821, 0.2598, 0.6398], ["O", 0.2294, 0.4031, 0.807], ["Nb", 0.6669, 0.9663, 0.7449], ["O", 0.9664, 0.8076, 0.9488], ["Nb", 0.3106, 0.4661, 0.7672], ["O", 0.4441, 0.259, 0.957], ["O", 0.9475, 0.0537, 0.6049], ["O", 0.3922, 0.7993, 0.8307], ["O", 0.5508, 0.9702, 0.8004], ["Ca", 0.8878, 0.8189, 0.5451], ["O", 0.5912, 0.7741, 0.7402], ["O", 0.2134, 0.0289, 0.6387], ["O", 0.8737, 0.3466, 0.7388], ["Ca", 0.8623, 0.8895, 0.649], ["Ca", 0.5146, 0.2035, 0.7478], ["Nb", 0.0861, 0.6825, 0.5889], ["Ca", 0.2353, 0.2558, 0.518], ["O", 0.009, 0.5353, 0.5958], ["O", 0.4048, 0.43, 0.4274], ["O", 0.1163, 0.1723, 0.9808], ["Ca", 0.2549, 0.218, 0.9384], ["O", 0.3886, 0.8964, 0.4278], ["Ca", 0.9805, 0.2385, 0.4678], ["O", 0.8798, 0.3459, 0.888], ["O", 0.7735, 0.2405, 0.5708], ["Ca", 0.704, 0.1032, 0.8261], ["O", 0.5952, 0.0719, 0.4296], ["O", 0.1365, 0.6618, 0.9669], ["Ca", 0.8184, 0.775, 0.8199], ["O", 0.0463, 0.8141, 0.7711], ["Ca", 0.4031, 0.8749, 0.7586], ["O", 0.9676, 0.6082, 0.7008], ["Ca", 0.8045, 0.5519, 0.4707], ["Nb", 0.031, 0.6891, 0.9092], ["O", 0.3664, 0.6579, 0.4798], ["Ca", 0.4635, 0.6116, 0.8508], ["Nb", 0.3933, 0.4953, 0.4784], ["O", 0.5001, 0.8875, 0.8959], ["O", 0.1447, 0.6106, 0.4247], ["O", 0.1978, 0.5534, 0.7416], ["O", 0.8201, 0.395, 0.6538], ["Ca", 0.878, 0.7646, 0.73], ["O", 0.5376, 0.2596, 0.808], ["Ca", 0.9733, 0.5134, 0.7537], ["Ca", 0.3076, 0.8598, 0.6428], ["O", 0.4254, 0.4077, 0.8752], ["O", 0.7929, 0.9037, 0.7733], ["O", 0.8929, 0.3317, 0.9748], ["Ca", 0.2557, 0.7977, 0.5219], ["Nb", 0.7956, 0.0861, 0.5857], ["O", 0.9009, 0.8739, 0.4191], ["Ca", 0.3087, 0.8207, 0.9258], ["O", 0.7733, 0.2093, 0.4674], ["O", 0.9266, 0.7496, 0.6045], ["Nb", 0.9979, 0.8656, 0.4646], ["O", 0.0502, 0.0353, 0.439], ["Ca", 0.053, 0.1162, 0.6655], ["O", 0.9076, 0.1685, 0.8239], ["Ca", 0.4971, 0.0279, 0.9456], ["Nb", 0.2999, 0.1637, 0.6244], ["Ca", 0.6923, 0.0227, 0.4863], ["O", 0.4224, 0.9983, 0.601], ["O", 0.1556, 0.7822, 0.8881], ["O", 0.4556, 0.655, 0.9152], ["O", 0.0141, 0.8723, 0.6944], ["Nb", 0.7924, 0.3019, 0.6945], ["O", 0.9635, 0.9588, 0.505], ["Nb", 0.5606, 0.3405, 0.8516], ["Ca", 0.636, 0.5906, 0.7777], ["O", 0.0446, 0.233, 0.5288], ["Ca", 0.5489, 0.0275, 0.6594], ["O", 0.4305, 0.5576, 0.7885], ["O", 0.2215, 0.2206, 0.4555], ["O", 0.5092, 0.0155, 0.7259], ["O", 0.7219, 0.9339, 0.6973], ["Ca", 0.9332, 0.3712, 0.5629], ["O", 0.6427, 0.4778, 0.8406], ["O", 0.1102, 0.2518, 0.8877], ["O", 0.9674, 0.4523, 0.4476], ["O", 0.2953, 0.0171, 0.9446], ["O", 0.7093, 0.9276, 0.8553], ["O", 0.2355, 0.9486, 0.7789], ["O", 0.2677, 0.0292, 0.52], ["Ca", 0.5124, 0.785, 0.4689], ["O", 0.9202, 0.7358, 0.8735], ["O", 0.5395, 0.1178, 0.5271], ["O", 0.6766, 0.9064, 0.9511], ["Ca", 0.745, 0.2526, 0.9359], ["O", 0.1922, 0.7015, 0.6296], ["O", 0.8822, 0.102, 0.9047], ["O", 0.6279, 0.2961, 0.7024], ["O", 0.8152, 0.4458, 0.5197], ["Ca", 0.2207, 0.4151, 0.8704], ["Ca", 0.6734, 0.3119, 0.5182], ["O", 0.6167, 0.7232, 0.8263], ["O", 0.7003, 0.8293, 0.4656], ["O", 0.5156, 0.4389, 0.5058], ["Ca", 0.9148, 0.1507, 0.7576], ["Ca", 0.1877, 0.8247, 0.8245], ["O", 0.4487, 0.8799, 0.526], ["Nb", 0.5518, 0.8664, 0.8427], ["O", 0.2541, 0.8435, 0.7099], ["O", 0.3195, 0.1858, 0.5716], ["Ca", 0.0977, 0.5676, 0.4855], ["Nb", 0.9534, 0.2093, 0.8734], ["O", 0.6428, 0.2266, 0.8781], ["O", 0.6968, 0.7159, 0.902], ["Ca", 0.0257, 0.4145, 0.9337], ["Ca", 0.2453, 0.0258, 0.454], ["O", 0.9086, 0.5716, 0.9378], ["Nb", 0.1261, 0.9193, 0.7376], ["O", 0.6156, 0.6632, 0.9797]]}, "definitions": "The barrier for holes is the channel's valence edge less the insulator's, and that for electrons is the insulator's conduction edge less the channel's. By our own rule, the glass's valence edge passes over one filled level for every 20 anions, which in oxides usually puts it 0.2 to 0.7 eV under the highest, and with nitrogen can put it further. Its conduction edge passes over up to as many empty levels that are spread over fewer than ten atoms.", "run_times": ["r²SCAN and HSE06 on the channel's crystal in our DFT code (8 atoms): 85 s on 16 vCPUs (Intel Xeon).", "melt, quench and vibrations of the glass with PET-MAD, 6 runs (98 atoms): 1,419 to 2,240 s each on 4 vCPUs (AMD EPYC).", "r²SCAN relaxation of the glass in our DFT code, 6 runs (98 atoms): 132 to 799 s each on 16 vCPUs (AMD EPYC, Intel Xeon).", "levels of the glass in our DFT code, once with HSE06 and twice with dielectric-dependent PBE0, 6 runs (98 atoms): 258 to 812 s each on 16 vCPUs (AMD EPYC, Intel Xeon).", "melt and quench of the insulator on the channel with PET-MAD, 10 runs (232 atoms): 438 to 1,785 s each on 16 vCPUs (AMD EPYC, Intel Xeon).", "r²SCAN relaxation of the stack in our DFT code, 10 runs (232 atoms): 177 to 424 s each on 16 vCPUs (AMD EPYC, Intel Xeon)."]}